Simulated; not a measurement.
{"formula": "K3Ce3MnS8", "space_group": "R-3m", "property": "orbital make-up of the electronic states", "method": {"name": "r²SCAN+rVV10, with Löwdin's projections of the states", "program": "our DFT code", "known_error": "In our tests on 61 crystals, our DFT code and VASP agreed within 0.05 eV on a centre and 1 point on a share nine times in ten, but another choice of orbitals often changes a share by 10 to 60% of itself, and typically moves a centre by 0.1 eV, or by 0.3 for an early metal's d and 0.7 for a metal's p."}, "notes": ["Our DFT code projects the states on free atoms' orbitals, made orthogonal by Löwdin's method, and our own script averages over energy, so counts and shares are approximate.", "A shell's centre is the mean energy of the middle 80% of its filled states, over all its element's atoms, and its marks are the means around their 10% and 90% points. Its count includes its share of the bonds, so a formally empty shell has one too.", "Energies are from the Fermi level, and states are counted down to −12 eV, or −17 for K 3p, Ce 5d and S 3p. A shell may have gaps between its marks, so its centre is a mean and needn't be a level. Weight in a distant band can pull a mark far out, and the centre too.", "Densities of states are of both spins, and are converged to about 5%, except beside narrow peaks and in dips. Those at the Fermi level are averaged over about 0.1 eV, so beside a steep edge they take in its tail.", "The empty d shell of K isn't projected on, though those of Ca, Sr and Ba are. So the other atoms' figures take in part of that weight, and can read up to about a fifth higher than they would beside one of those three.", "Most metals' empty p shells aren't projected on, so their neighbours' counts and shares take in part of that weight.", "The d shell of Ce is wide enough to take in part of the neighbours' states, so its weight in the filled states and at the Fermi level can be too high.", "These states are calculated without spin–orbit coupling, which would split Ce 4f.", "The remaining notes are on the crystal's structure and ground state.", "r²SCAN leaves the 4f electron of trivalent Ce at the Fermi level, which can make an insulator a metal. A partly filled 4f shell has several states in r²SCAN, and a calculation can end in one that is up to 0.1 eV per atom above the lowest.", "Without a U, r²SCAN+rVV10 can turn an insulating sulfide or selenide with moments into a metal, as r²SCAN did GaV₄S₈ in our tests, though most such metals had no gap in HSE06 either.", "r²SCAN+rVV10 can give a metal moments that are too large, or that the real one lacks, and can choose the wrong order."], "caution": "The crystal's structure or ground state is in some doubt; see the notes after the results.", "structure": {"cell": {"a": 8.059, "c": 21.978}, "sites": [["K", "9d", 0.5, 0, 0.5], ["Ce", "9e", 0.5, 0, 0], ["Mn", "3a", 0, 0, 0], ["S", "6c", 0, 0, 0.2634], ["S", "18h", 0.1621, 0.8379, 0.0646]], "relaxed_in": "r²SCAN+rVV10", "starting_structure": "a calculated one from the Alexandria database"}, "values": {"filled_shells": {"K 3p": {"electrons_per_atom": 6.0, "centre_eV": -13.8, "lower_mark_eV": -14.0, "upper_mark_eV": -13.5}, "Ce 5d": {"electrons_per_atom": 2.0, "centre_eV": null, "lower_mark_eV": null, "upper_mark_eV": -2.1}, "Ce 4f": {"electrons_per_atom": 1.0, "centre_eV": -1.18, "lower_mark_eV": -2.6, "upper_mark_eV": 0.0}, "Mn 3d": {"electrons_per_atom": 5.3, "centre_eV": -2.78, "lower_mark_eV": -3.6, "upper_mark_eV": -0.9}, "S 3p": {"electrons_per_atom": 4.8, "centre_eV": -2.45, "lower_mark_eV": -3.6, "upper_mark_eV": -1.4}}, "states_at_the_fermi_level_per_eV_per_atom": 0.98, "mean_states_per_eV_per_atom_in_ranges_from_the_fermi_level": {"−1.5 to 0 eV": 0.32, "−0.3 to 0 eV": 0.44, "0 to 0.3 eV": 0.46, "0 to 1.5 eV": 1.83}, "shares_at_the_fermi_level_percent": {"Ce 4f": 95, "S 3p": 3, "Mn 3d": 1}, "states_at_the_fermi_level_per_eV_per_atom_of_its_element": {"Ce 5d": 0.015, "Ce 4f": 4.68, "Mn 3d": 0.17, "S 3p": 0.054}}, "ground_state": {"method": "r²SCAN+rVV10", "program": "our DFT code", "energy_above_hull_meV_per_atom": 69, "magnetic_order": "ferromagnetic", "kind_of_order_is_decided_in_this_method": false}, "notes_on_the_results": {"notes": ["Part of Ce 5d lies far down, among the s bands, which pull its lower mark down to −12.1 eV, and can pull its centre too, which comes out at −4.07 eV, so neither is given as a value.", "Within 1.5 eV of the Fermi level the density of states, per eV and atom and averaged over about 0.1 eV, is highest (4.77) at +0.90 eV. It stays above half of that from +0.73 to +1.18 eV. Unaveraged, it is under 0.002, as in a gap or a very light band, from about −1.23 to −0.73 eV.", "The remaining notes are on the crystal's structure and ground state.", "The magnetic order is undecided, since the runs disagree on how the lowest states rank.", "The ground state's Fermi level lies less than 0.1 eV below a gap of about 0.4 eV, with 2 holes between them for every 15 atoms."]}, "run_times": {"this_property": ["Our DFT code, r²SCAN+rVV10 single point with density of states (15 atoms, 6×6×6 k-mesh, 11×11×11 k-mesh for the density of states, spin-polarised): 36 min on 16 vCPUs (Intel Xeon)."]}}